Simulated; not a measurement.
{"formula": "Ba5Sr4In4", "space_group": "I4/m", "property": "surface energy and work function", "of": {"face": "(0 0 1)", "termination": "Ba5Sr4In4, with Ba5Sr4In4 at 2.96 Å beneath it as cut"}, "method": {"name": "r²SCAN on a slab", "program": "dft", "known_error": "In our r²SCAN tests on four faces of Fe and Ni, work functions were 0.25 to 1.0 eV too low, and Fe's mean surface energy matched measurement; other magnets' are untested."}, "notes": ["The slab was started in the crystal's magnetic order, and no other was tried at the face.", "The surface stress is rough: in our test on one face of a metal, it went from 0.8 to 1.9 N/m with the mesh and the thickness.", "The cut breaks 8.4 Ba–Sr (3.94 to 4.20 Å), 8.4 Sr–In (3.63 to 4.25 Å), 4.2 Ba–Ba (4.47 Å) and 4.2 Ba–In (3.61 Å) bonds per nm², for the two new faces together.", "The slab is bare and stoichiometric. A learned potential (PET-OMat) chose its cut and starting positions, from which r²SCAN relaxed it, with its middle held. A reconstruction may have been missed, and no other thickness was tried."], "caution": "The crystal's structure or ground state is in some doubt; see the notes after the results.", "structure": {"cell": {"a": 13.822, "c": 5.928}, "sites": [["Ba", "2a", 0, 0, 0], ["Ba", "8h", 0.1149, 0.3733, 0], ["Sr", "8h", 0.3143, 0.6095, 0], ["In", "8h", 0.1042, 0.7627, 0]], "relaxed_in": "r²SCAN", "starting_structure": "a calculated one, made by putting other elements into a structure from the Materials Project or the Crystallography Open Database and relaxing it with the learned potential PET-OMat", "slab": {"atoms": 52, "thickness_A": 11.9, "surface_cell": {"a": 13.82, "b": 13.82, "gamma": 90.0}}}, "values": {"surface_energy_J_per_m2": 0.44, "work_function_eV": 2.64, "tensile_surface_stress_averaged_over_directions_N_per_m": 0.3, "outer_atoms_move_out_from_slab_middle_A": {"In": -0.21, "Sr": -0.19, "Ba": {"least": 0.23, "greatest": 0.33}}}, "ground_state": {"method": "r²SCAN", "program": "dft", "energy_above_hull_meV_per_atom": 21, "magnetic_order": "ferromagnetic", "kind_of_order_is_decided_in_this_method": false}, "notes_on_the_results": {"notes": ["The remaining notes are on the crystal's structure and ground state.", "The magnetic order is undecided, since a rougher run with opposed spins, which are slight within the atomic spheres, ended near or below parallel spins and wasn't followed up. DFT often gives a metal weak moments that the real one lacks, so this one's may not be real."]}, "run_times": {"this_property": ["The learned potential PET-OMat, first guess at the structure, which DFT may not use (13 atoms): 15 s on 4 vCPUs (Intel Xeon).", "The learned potential PET-OMat, screening and relaxations of candidate slabs, 3 runs (at most 96 atoms): from 47 s (1 face) to 3.2 min (13 faces) on 16 vCPUs (AMD EPYC), summing to 5.2 min.", "r²SCAN relaxation in a fixed cell, 6 runs (spin-polarised, cell with vacuum): from 5.8 min (26 atoms, 28 k-points, 5 steps) to 21 min (26 atoms, 28 k-points, 7 steps) on 16 vCPUs, summing to 84 min.", "r²SCAN single point, 10 runs (spin-polarised): from 2.6 min (13 atoms, 400 k-points) to 27 min (26 atoms, 60 k-points, cell with vacuum) on 16 vCPUs (Intel Xeon), summing to 1.9 h.", "Together these used 54 vCPU-hours.", "These runs were for 6 cuts of its faces together."]}}